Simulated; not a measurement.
{"material": "amorphous Si₄O₅N₂", "defect": "Cl in place of N", "method": "These results are calculated by density functional theory, in the hybrid HSE06 unless a key names another functional. The film is modelled by 6 periodic cells, with no surface, which were chosen from 32 for a low energy, a wide gap and few dangling bonds. First learned NEP potentials quenched them from the melt at about 4 K/ps and a chosen density, with springs against gas molecules, and the learned PET-MAD-S 1.6 annealed those. r²SCAN then aged each by keeping whichever of over 100 local disturbances lowered it, and r²SCAN+rVV10 relaxed it to zero stress. Plain r²SCAN then relaxed its atoms once more. Each site is a random N atom of a cell. The film only relaxes about the defect, and isn't melted or annealed with it, so an impurity that was there during growth may be bonded otherwise. Our plane-wave PAW DFT code relaxed each charge at fixed volume and spin, first in r²SCAN (500 eV) from distorted starts and from the neighbouring charges' structures, and then in HSE06 (450 eV) from the best of those, at the k-point (¼, ¼, ¼), with Γ too for the band edges. Spin–orbit coupling and zero-point motion are left out. Charged cells have Kumagai and Oba's correction, and vertical levels that of Gake et al., both in our own code, with the film's dielectric constants from perturbation theory in r²SCAN, at Γ in one to three of its cells.", "known_error": "In our tests, mostly on vacancies, H and main-group guests in oxides and nitrides, a site's thermodynamic level in HSE06 moved by 0.05 eV in VASP at the same structures (root mean square), by 0.2 in a cell four times as large, and by 0.2 with 60% more starts, which moved a mean of six sites by 0.1. Most hardly moved, and a few by 1 eV or more. Those starts moved HSE06's vertical levels by 0.4 eV, and formation energies in both HSE06 and r²SCAN by 0.2, apart from two sites in Si₃N₄. Where we compared them, HSE06's gaps of such cells lay from about 1.5 eV under measured ones (SiO₂ and AlN) to about 1 over (Nb₂O₅), so whether a level near an edge is in a real film's gap isn't settled.", "check_against_measurements": "We found no measured level of an identified defect in an amorphous nitride. In HSE06, eleven vertical levels in amorphous oxides were 0.9 eV from measured absorption, photoemission and detrapping energies (root mean square), which misses our bar of 0.6, though an absorption also has the attraction that these leave out. The error in a change was 1.2 eV, against 2.1 for predicting none. HSE06's thermodynamic levels in two silicate glasses failed against redox potentials in melts: under 80% of pairs were in order, and changes were worse than predicting none. A melt compensates each charge and these cells don't, and the errors follow the defect's charge, by about 1 eV for each unit.", "warnings": ["Some of these results are doubtful; see the notes after them."], "definitions": "A level is the Fermi level at which two relaxed charges are equal in energy, whatever barrier lies between them. A vertical level keeps the atoms of its first charge, and has no attraction between electron and hole. Each method's edges are its own highest filled and lowest empty levels of the same cell with nothing added. They can be tail states, and they and the film's own traps can lie on the miscoordinated atoms that a fast quench leaves. U is the level at which a charge gains an electron less that at which it loses one. It is given only at sites where every carrier is on or beside the defect, so its mean needn't be the difference of the mean levels. A carrier counts as spread if under about half of it lies in a sphere of 15 atoms' volume. So small a cell can't hold a shallow, hydrogen-like state. A state with no unpaired electron is spin-restricted. Each method has its own state of each charge, which is the lowest that it found, except that one with a spread carrier has to be 0.7 eV lower to count, and one with a carrier trapped elsewhere 0.5 eV. Charges that weren't tried can be lower, as the film itself can trap further carriers. A bond is any contact within 0.45 Å of the covalent radii's sum that no third atom bridges at over 80°. Formation energies have the Fermi level at the method's own valence edge, and exchange atoms with Cl₂ molecules and N₂ molecules. They leave out what the glass itself gained, where undoing the defect shows a gain. An atom's spin or share is that in its Voronoi cell.", "charges_tried": ["+2", "+1", "0", "−1"], "site": "3 of 6", "place_angstrom": [11.04, 7.17, 7.24], "bonds_of_the_N_that_was_there_in_r2scan": "Si at 1.72, Si at 1.76, Si at 1.76 Å", "the_host_cells_atoms_by_number_of_bonds_in_r2scan": {"N": {"2": 1, "3": 19}, "O": {"2": 49, "3": 1}, "Si": {"4": 40}}, "structure_before_relaxing_made_from_the_r2scan_host": {"lattice_angstrom": [[11.6, 0.267, -0.137], [0.267, 11.379, 0.111], [-0.137, 0.111, 11.269]], "positions_angstrom": {"N1": [10.66, 8.31, 9.76], "N2": [6.32, 10.65, 8.86], "N3": [9.03, 11.58, 1.66], "N4": [0.38, 2.73, 5.43], "N5": [5.75, 4.04, 0.46], "N6": [9.39, 2.13, 3.01], "N7": [0.46, 5.58, 5.05], "N8": [8.71, 9.1, 3.46], "N9": [8.63, 5.84, 7.69], "N10": [0.14, 0.65, 1.58], "N11": [6.67, 2.21, 2.33], "N12": [10.75, 4.31, 6.97], "N13": [6.75, 9.85, 6.01], "N14": [4.08, 11.04, 10.7], "N15": [3.14, 1.03, 8.37], "N16": [11.23, 8.55, 4.75], "N17": [7.51, 11.49, 4.0], "N18": [1.23, 5.93, 2.29], "N19": [3.11, 2.29, 5.88], "O20": [8.53, 3.52, 9.01], "O21": [10.58, 6.41, 0.52], "O22": [11.06, 1.41, 7.45], "O23": [10.73, 4.4, 2.2], "O24": [3.9, 9.74, 8.29], "O25": [10.17, 6.84, 2.97], "O26": [8.75, 8.47, 7.62], "O27": [2.94, 11.08, 1.73], "O28": [3.9, 3.63, 8.17], "O29": [2.16, 3.85, 3.79], "O30": [10.66, 10.77, 3.22], "O31": [3.96, 5.94, 7.03], "O32": [4.07, 2.56, 1.99], "O33": [8.33, 3.08, 0.31], "O34": [1.47, 10.13, 3.6], "O35": [3.3, 7.2, 0.8], "O36": [1.34, 1.04, 10.48], "O37": [1.55, 10.59, 7.69], "O38": [4.62, 1.1, 4.02], "O39": [4.81, 9.13, 1.45], "O40": [5.85, 6.69, 0.59], "O41": [3.05, 4.59, 0.67], "O42": [1.83, 1.27, 3.64], "O43": [1.87, 7.54, 6.35], "O44": [5.56, 0.97, 6.52], "O45": [10.76, 10.06, 7.71], "O46": [6.25, 8.66, 4.02], "O47": [3.63, 11.07, 6.06], "O48": [3.56, 2.44, 10.71], "O49": [9.65, 4.41, 4.5], "O50": [1.16, 6.38, 10.83], "O51": [8.02, 4.45, 2.36], "O52": [11.61, 11.2, 5.51], "O53": [8.81, 10.16, 10.03], "O54": [7.75, 1.23, 9.98], "O55": [11.31, 10.87, 10.62], "O56": [6.25, 4.62, 7.84], "O57": [5.22, 0.18, 1.65], "O58": [1.4, 2.96, 7.97], "O59": [4.95, 8.57, 10.26], "O60": [7.26, 5.57, 10.06], "O61": [10.77, 5.58, 9.39], "O62": [6.6, 7.23, 6.44], "O63": [3.04, 6.22, 4.48], "O64": [4.67, 5.67, 9.63], "O65": [4.3, 8.2, 5.75], "O66": [10.1, 9.19, 1.02], "O67": [8.22, 11.56, 7.68], "O68": [10.29, 2.01, 10.48], "O69": [8.93, 7.15, 5.3], "Si70": [2.94, 1.07, 10.08], "Si71": [4.12, 3.39, 0.61], "Si72": [5.16, 1.51, 2.57], "Si73": [10.22, 0.91, 2.2], "Si74": [3.32, 6.95, 5.93], "Si75": [3.11, 10.95, 7.59], "Si76": [11.1, 5.98, 1.97], "Si77": [7.33, 9.91, 4.32], "Si78": [1.48, 0.11, 2.59], "Si79": [4.7, 5.01, 8.13], "Si80": [7.89, 1.13, 2.8], "Si81": [7.65, 4.85, 8.64], "Si82": [8.73, 2.47, 10.25], "Si83": [4.25, 1.02, 5.56], "Si84": [11.66, 11.25, 7.12], "Si85": [5.82, 5.58, 10.8], "Si86": [10.34, 5.67, 7.84], "Si87": [4.74, 7.85, 0.46], "Si88": [5.88, 8.44, 5.6], "Si89": [10.32, 8.54, 8.07], "Si90": [9.41, 10.02, 2.23], "Si91": [8.19, 7.19, 6.76], "Si92": [10.2, 9.68, 10.7], "Si93": [9.71, 7.88, 4.1], "Si94": [9.41, 3.85, 3.0], "Si95": [1.88, 2.52, 4.67], "Si96": [2.24, 5.98, 0.85], "Si97": [0.07, 2.6, 7.14], "Si98": [2.92, 2.53, 7.57], "Si99": [11.06, 4.46, 5.28], "Si100": [11.49, 0.99, 10.96], "Si101": [11.18, 6.78, 10.39], "Si102": [7.14, 3.5, 1.34], "Si103": [1.76, 5.41, 3.88], "Si104": [6.72, 11.09, 7.17], "Si105": [0.36, 7.08, 5.94], "Si106": [4.88, 10.02, 9.55], "Si107": [7.88, 11.23, 9.26], "Si108": [11.73, 10.12, 4.33], "Si109": [4.36, 10.63, 1.11], "Cl110": [11.04, 7.17, 7.24]}}, "gap_in_hse06_ev": 5.06, "gap_in_r2scan_ev": 4.09, "levels": [{"charges": "+2/+1", "above_valence_edge_in_hse06_ev": 2.63, "below_conduction_edge_in_hse06_ev": 2.43, "above_valence_edge_in_r2scan_ev": 1.83, "notes_on_hse06": ["Here a carrier lies mainly on the film's atoms beyond the defect's first neighbours at charge +1, in a trap that the film has anyway or that the defect made."]}, {"charges": "+1/0", "above_valence_edge_in_hse06_ev": 1.9, "below_conduction_edge_in_hse06_ev": 3.16, "above_valence_edge_in_r2scan_ev": 1.1, "notes_on_hse06": ["Here a carrier lies mainly on the film's atoms beyond the defect's first neighbours at charge +1, in a trap that the film has anyway or that the defect made."]}, {"charges": "0/−1", "above_valence_edge_in_hse06_ev": 3.27, "below_conduction_edge_in_hse06_ev": 1.79, "above_valence_edge_in_r2scan_ev": 2.55, "notes_on_hse06": ["Here the spin changes on the atoms beside the Cl, and hardly on the Cl itself."]}, {"charges": "+2/0", "above_valence_edge_in_hse06_ev": 2.26, "below_conduction_edge_in_hse06_ev": 2.8, "above_valence_edge_in_r2scan_ev": 1.47}], "vertical_levels": [{"from_charge": "−1", "to_charge": "0", "above_valence_edge_in_hse06_ev": 1.35, "below_conduction_edge_in_hse06_ev": 3.71}], "states_in_hse06": [{"charge": "+2", "unpaired_electrons": 0, "lowest_of_the_charges_tried_at_fermi_levels": "below 2.26 eV", "formation_energy_in_hse06_ev": -0.43, "formation_energy_in_r2scan_ev": 1.03, "correction_included_in_hse06_ev": 1.18, "bonds_of_the_added_Cl": "Si at 2.06 Å", "unpaired_electrons_tried_in_either_method": [0], "starts": {"HSE06": 1, "r²SCAN": 11}, "largest_force_ev_per_angstrom": 0.029, "relaxed_positions_of_atoms_that_moved_over_0.15_angstrom": {"N1": [10.5, 8.35, 10.0], "N3": [9.2, 11.77, 1.45], "N8": [8.83, 9.01, 3.65], "N10": [0.2, 0.79, 1.66], "N12": [10.7, 4.15, 7.03], "N13": [6.76, 9.88, 5.86], "N16": [11.35, 8.53, 4.65], "N17": [7.71, 11.07, 3.27], "O20": [8.75, 3.73, 9.06], "O38": [4.76, 1.05, 4.01], "O43": [2.05, 7.6, 6.13], "O45": [10.69, 10.17, 7.82], "O46": [6.31, 8.5, 3.96], "O53": [8.98, 10.17, 9.73], "O54": [7.88, 1.31, 9.82], "O55": [11.22, 10.87, 10.91], "O61": [10.67, 5.52, 9.51], "O62": [6.78, 7.21, 6.38], "O63": [3.14, 6.11, 4.4], "O65": [4.44, 8.1, 5.73], "O66": [9.59, 9.25, 1.14], "O69": [9.27, 7.07, 5.49], "Si74": [3.45, 6.86, 5.81], "Si77": [7.38, 9.74, 4.21], "Si80": [7.92, 1.18, 2.53], "Si81": [7.48, 4.93, 8.71], "Si86": [9.91, 4.88, 8.27], "Si89": [9.85, 9.07, 8.59], "Si90": [9.09, 10.23, 2.42], "Si91": [8.33, 7.13, 6.79], "Si92": [10.1, 9.72, 11.0], "Si93": [9.83, 7.81, 4.16], "Si105": [0.59, 7.12, 5.73], "Si107": [7.9, 11.33, 9.12], "Cl110": [11.49, 7.26, 7.52]}}, {"charge": "+1", "unpaired_electrons": 1, "carriers": "some trapped elsewhere in the film", "formation_energy_in_hse06_ev": 2.2, "formation_energy_in_r2scan_ev": 2.86, "correction_included_in_hse06_ev": 0.58, "bonds_of_the_added_Cl": "Si at 2.04 Å", "atoms_with_most_spin": [{"atom": "Si81", "spin": 0.67, "from_the_added_atom_angstrom": 5.3, "bonds": "O at 1.63, O at 1.66, N at 1.71 Å"}], "other_minima": [{"uncorrected_energy_over_this_in_hse06_ev": 0.8, "unpaired_electrons": 1}], "unpaired_electrons_tried_in_either_method": [1], "starts": {"HSE06": 2, "r²SCAN": 15}, "largest_force_ev_per_angstrom": 0.037, "relaxed_positions_of_atoms_that_moved_over_0.15_angstrom": {"N1": [10.56, 8.34, 10.01], "N3": [9.2, 11.72, 1.45], "N8": [8.7, 8.95, 3.63], "N9": [8.43, 5.6, 7.65], "N10": [0.24, 0.72, 1.72], "N17": [7.71, 11.1, 3.3], "O20": [9.15, 3.48, 9.06], "O26": [8.81, 8.31, 7.71], "O31": [3.26, 6.01, 7.15], "O35": [3.2, 7.23, 0.68], "O36": [1.36, 0.88, 10.51], "O38": [4.83, 1.12, 4.05], "O42": [1.99, 1.23, 3.74], "O43": [1.98, 7.87, 5.77], "O45": [10.71, 10.2, 7.86], "O52": [11.47, 11.15, 5.55], "O53": [8.99, 10.11, 9.73], "O54": [7.96, 1.24, 9.88], "O55": [11.27, 10.78, 10.98], "O56": [5.73, 5.35, 7.52], "O60": [6.96, 5.55, 9.87], "O61": [10.57, 5.64, 9.37], "O62": [6.91, 7.26, 6.2], "O63": [3.17, 6.1, 4.42], "O64": [4.35, 5.69, 9.71], "O65": [4.48, 7.99, 5.93], "O66": [9.58, 9.21, 1.15], "O68": [10.43, 1.97, 10.67], "O69": [9.38, 6.98, 5.49], "Si77": [7.3, 9.77, 4.21], "Si79": [4.25, 5.22, 8.14], "Si80": [7.93, 1.18, 2.5], "Si81": [7.04, 4.88, 8.35], "Si82": [8.93, 2.47, 10.3], "Si85": [5.61, 5.57, 10.76], "Si86": [9.78, 4.77, 8.28], "Si89": [9.9, 9.04, 8.59], "Si90": [9.06, 10.2, 2.43], "Si91": [8.38, 7.03, 6.76], "Si92": [10.11, 9.67, 11.02], "Si100": [11.57, 0.92, 11.13], "Si105": [0.53, 7.19, 5.65], "Cl110": [11.71, 7.36, 7.51]}}, {"charge": "0", "unpaired_electrons": 0, "carriers": "on or beside the defect", "lowest_of_the_charges_tried_at_fermi_levels": "above 2.26 eV and below 3.27 eV", "formation_energy_in_hse06_ev": 4.09, "formation_energy_in_r2scan_ev": 3.96, "bonds_of_the_added_Cl": "Si at 2.30 Å", "shortest_new_or_shortened_unbridged_contacts_between_the_films_cations": ["Si89–Si105 at 2.51 Å"], "unpaired_electrons_tried_in_either_method": [0, 2], "starts": {"HSE06": 1, "r²SCAN": 23}, "largest_force_ev_per_angstrom": 0.022, "relaxed_positions_of_atoms_that_moved_over_0.15_angstrom": {"N1": [10.79, 8.26, 9.66], "N7": [0.37, 5.67, 5.2], "N9": [8.44, 5.69, 7.66], "N12": [10.55, 4.1, 7.0], "O20": [8.61, 3.69, 9.01], "O22": [10.89, 1.34, 7.36], "O26": [8.96, 8.26, 7.6], "O28": [3.59, 3.76, 8.18], "O31": [3.97, 6.11, 7.05], "O35": [3.15, 7.21, 0.7], "O39": [4.64, 9.11, 1.48], "O40": [5.69, 6.69, 0.65], "O41": [3.06, 4.59, 0.83], "O43": [1.91, 7.87, 6.25], "O50": [1.07, 6.09, 10.88], "O54": [7.81, 1.27, 9.84], "O56": [5.99, 4.53, 7.92], "O58": [1.26, 2.74, 7.97], "O60": [7.08, 5.59, 10.08], "O61": [10.49, 5.46, 9.5], "O64": [4.51, 5.68, 9.7], "O69": [9.11, 7.06, 5.33], "Si79": [4.45, 5.09, 8.18], "Si81": [7.35, 4.91, 8.65], "Si85": [5.65, 5.59, 10.87], "Si86": [9.77, 4.82, 8.24], "Si89": [10.56, 8.5, 7.89], "Si97": [-0.03, 2.48, 7.06], "Si103": [1.65, 5.51, 3.98], "Si105": [0.4, 7.19, 6.25], "Cl110": [12.74, 6.18, 7.89]}}, {"charge": "−1", "unpaired_electrons": 1, "carriers": "on or beside the defect", "lowest_of_the_charges_tried_at_fermi_levels": "above 3.27 eV", "formation_energy_in_hse06_ev": 7.37, "formation_energy_in_r2scan_ev": 6.51, "correction_included_in_hse06_ev": 0.22, "bonds_of_the_added_Cl": "Si at 2.39 Å", "shortest_new_or_shortened_unbridged_contacts_between_the_films_cations": ["Si89–Si105 at 2.48 Å"], "atoms_with_most_spin": [{"atom": "Si86", "spin": 0.46, "from_the_added_atom_angstrom": 2.6, "bonds": "O at 1.62, N at 1.68, N at 1.74 Å"}, {"atom": "Si89", "spin": 0.11, "from_the_added_atom_angstrom": 3.2, "bonds": "O at 1.65, O at 1.66, N at 1.81, Si at 2.48 Å"}], "unpaired_electrons_tried_in_either_method": [1], "starts": {"HSE06": 1, "r²SCAN": 17}, "largest_force_ev_per_angstrom": 0.027, "relaxed_positions_of_atoms_that_moved_over_0.15_angstrom": {"N1": [10.8, 8.25, 9.65], "N7": [0.41, 5.69, 5.2], "N12": [10.61, 4.21, 6.99], "O26": [8.95, 8.36, 7.53], "O28": [3.72, 3.74, 8.14], "O31": [4.01, 6.1, 7.03], "O43": [1.94, 7.84, 6.23], "O50": [1.09, 6.15, 10.91], "O58": [1.31, 2.81, 7.98], "O61": [10.51, 5.47, 9.54], "O69": [9.07, 7.08, 5.31], "Si86": [10.24, 5.54, 7.94], "Si89": [10.57, 8.48, 7.87], "Si103": [1.69, 5.51, 3.99], "Si105": [0.4, 7.23, 6.24], "Cl110": [12.8, 6.18, 7.93]}}], "notes_on_the_results": {"warnings": ["HSE06 often shares a hole between two O in silica, as at five of our six sites of Al there, where spin resonance finds it on one.", "In Si₃N₄, in both HSE06 and r²SCAN, a longer search lowered a few sites of defects in place of N by 2 eV or more, as the network rebonded about them, so these formation energies are the least settled."]}}